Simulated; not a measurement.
{"formula": "Ca2LaAg4", "space_group": "Immm", "property": "orbital make-up of the electronic states", "method": {"name": "r²SCAN, with Löwdin's projections of the states", "program": "our DFT code", "known_error": "In our tests on 61 crystals, our DFT code and VASP agreed within 0.05 eV on a centre and 1 point on a share nine times in ten, but another choice of orbitals often changes a share by 10 to 60% of itself, and typically moves a centre by 0.1 eV, or by 0.3 for an early metal's d and 0.7 for a metal's p."}, "notes": ["Our DFT code projects the states on free atoms' orbitals, made orthogonal by Löwdin's method, and our own script averages over energy, so counts and shares are approximate.", "A shell's centre is the mean energy of the middle 80% of its filled states, over all its element's atoms, and its marks are the means around their 10% and 90% points. Its count includes its share of the bonds, so a formally empty shell has one too.", "Energies are from the Fermi level, and states are counted down to −12 eV, or −17 for La 5d. A shell may have gaps between its marks, so its centre is a mean and needn't be a level. Weight in a distant band can pull a mark far out, and the centre too.", "Densities of states are of both spins, and are converged to about 5%, except beside narrow peaks and in dips. Those at the Fermi level are averaged over about 0.1 eV, so beside a steep edge they take in its tail.", "The rest of the states lies in shells that aren't named, such as most elements' outer s, or in no orbital, as between the atoms. Most metals' empty p shells aren't projected on, so their neighbours' counts and shares take in part of that weight.", "The empty d shell of Ca is projected on for the shares, and not for the counts.", "The d shells of Ca and La are wide enough to take in part of the neighbours' states, so their weight in the filled states and at the Fermi level can be too high.", "The f shell of La is empty in the free atom, so its count is mixed in from other states, and its weight in the filled states and at the Fermi level depends much on the projection."], "structure": {"cell": {"a": 3.937, "b": 4.653, "c": 19.947}, "sites": [["Ca", "4i", 0, 0, 0.3113], ["La", "2b", 0, 0.5, 0.5], ["Ag", "4i", 0, 0, 0.1456], ["Ag", "4j", 0.5, 0, 0.4317]], "relaxed_in": "r²SCAN", "starting_structure": "a calculated one from the Alexandria database"}, "values": {"filled_shells": {"La 5d": {"electrons_per_atom": 2.2, "centre_eV": -2.07, "lower_mark_eV": -5.4, "upper_mark_eV": -0.2}, "La 4f": {"electrons_per_atom": 0.1, "centre_eV": -1.76, "lower_mark_eV": -5.5, "upper_mark_eV": -0.1}, "Ag 4d": {"electrons_per_atom": 9.8, "centre_eV": -5.13, "lower_mark_eV": -5.9, "upper_mark_eV": -4.4}}, "states_at_the_fermi_level_per_eV_per_atom": 0.59, "mean_states_per_eV_per_atom_in_ranges_from_the_fermi_level": {"−1.5 to 0 eV": 0.42, "−0.3 to 0 eV": 0.51, "0 to 0.3 eV": 0.82, "0 to 1.5 eV": 1.13}, "shares_at_the_fermi_level_percent": {"La 5d": 33, "Ca 3d": 23, "La 4f": 3, "Ag 4d": 3, "the rest": 38}, "states_at_the_fermi_level_per_eV_per_atom_of_its_element": {"Ca 3d": 0.47, "La 5d": 1.36, "La 4f": 0.14, "Ag 4d": 0.032}}, "ground_state": {"method": "r²SCAN", "program": "our DFT code", "energy_above_hull_meV_per_atom": 26, "magnetic_order": "none"}, "notes_on_the_results": {"notes": ["Within 1.5 eV of the Fermi level the density of states, per eV and atom and averaged over about 0.1 eV, is highest (3.95) at the upper end of that range. Within 1.5 eV of the Fermi level it is lowest (0.22) at the lower end of that range."]}, "run_times": {"this_property": ["Our DFT code, r²SCAN single point with density of states, 2 runs (7 atoms, 9×9×9 k-mesh, 17×17×17 k-mesh for the density of states): 35 to 46 s each on 16 vCPUs (AMD EPYC).", "Of these, the runs added for the analysis of the shells (methods run: r²SCAN) used 9.3 vCPU-minutes.", "Of these, the runs added for the analysis of the Fermi level (methods run: r²SCAN) used 12 vCPU-minutes.", "A calculation may also rest on runs that weren't added for it."]}}